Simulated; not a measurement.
{"formula": "Rb3Sr2UO6", "space_group": "C2/m", "property": "effective masses", "method": {"name": "r²SCAN+U without spin–orbit coupling or phonons, as the bare bands' conductivity masses, averaged over each edge's carriers at 300 K", "program": "The DFT code and BoltzTraP2 26.3.1"}, "notes": ["A carrier's mass is the harmonic mean over directions.", "The distance to the next band is the least at one k-point, among the states within 0.1 eV of the edge.", "A density-of-states mass is that of one band with both spins which would hold as many carriers.", "The moments are held in their order, which a real crystal may have lost at 300 K. Another order, even of nearly the same energy, can halve or double a heavy mass.", "Values are capped at 50 mₑ. A heavier mass is only rough, and the interpolation's noise can make it far too light.", "These masses can depend strongly on the U, and with the same U two codes differed by a quarter in one of our tests. Real carriers in such a crystal may hop as small polarons, which are left out.", "In reality an actinide's 5f bands are much changed by spin–orbit coupling and by correlation, which are left out, so the figures for any edge that is made of them are only a rough guide.", "Coordinates of k are in the reciprocal axes of the conventional cell.", "The remaining notes are on the crystal's structure and ground state.", "The ground state's moments on uranium are the spins alone, without the orbital moments that spin–orbit coupling brings. The real moments on uranium, and their order, may be quite different, or they may vanish.", "In our tests on UO₂, CeO₂ and CeF₃, the gap in r²SCAN+U was about 1 to 3 eV too narrow (against the measured gaps in Chen and Kaltsoyannis, J. Phys. Chem. C 126, 11426, 2022; Lukens et al., Chemical Science, 2023; and Itoh et al., Journal of Luminescence, 2009).", "With spin–orbit coupling a gap in r²SCAN+U is usually too narrow, so it needn't be nearer the real one than the gap without.", "r²SCAN+U can choose the wrong magnetic order, or give one to a crystal that really has none."], "caution": "Some of these results are doubtful; see the notes after them.", "structure": {"cell": {"a": 6.329, "b": 10.949, "c": 6.827, "beta": 107.98}, "sites": [["Rb", "2a", 0, 0, 0], ["Rb", "4g", 0, 0.3303, 0], ["Sr", "4h", 0, 0.1665, 0.5], ["U", "2d", 0, 0.5, 0.5], ["O", "4i", 0.2712, 0, 0.6842], ["O", "8j", 0.2065, 0.3546, 0.6827]], "relaxed_in": "r²SCAN+U (U = 1 eV on uranium)", "starting_structure": "a calculated one from the Alexandria database"}, "values": {"electron_mass_mₑ": 2.4, "electron_masses_by_direction_mₑ": {"at 2° from a": 1.8, "along b": 2.2, "at 2° from the normal to the ab plane": 4.1}, "electron_density_of_states_mass_mₑ": 1.7, "effective_density_of_conduction_states_at_300_K_per_cm3": 5.5e+19, "conduction_bottom_at": "zone-boundary point k = (0, 0, 0.5)", "distance_to_the_next_conduction_band_of_its_spin_eV": 0.15, "distance_to_the_conduction_bottom_of_the_other_spin_eV": 0.16, "hole_mass_mₑ": "over 50", "hole_masses_by_direction_mₑ": {"at 3° from [101]": "over 50", "across that direction": "over 50"}, "hole_density_of_states_mass_mₑ": 22, "effective_density_of_valence_states_at_300_K_per_cm3": 2.7e+21, "valence_top_at": "Γ", "distance_to_the_next_valence_band_of_its_spin_eV": 1.46, "distance_to_the_valence_top_of_the_other_spin_eV": 1.4}, "ground_state": {"method": "r²SCAN+U", "program": "dft", "energy_above_hull_meV_per_atom": 0, "magnetic_order": "ferromagnetic", "kind_of_order_is_decided_in_this_method": false}, "notes_on_the_results": {"notes": ["Holes, whose edge lies at Γ: 220 mₑ at 3° from [101] and 1100 across that direction, with a harmonic mean of 470. Their density-of-states mass, that of one band with both spins which would hold as many carriers as all their valleys do, is 22.5 mₑ. At the edge's own wavevector, the next band of its spin lies 1.52 eV lower. Among the states within 0.1 eV of the edge, that vertical distance falls to about 1.46 eV. The other spin's edge lies about 1.40 eV lower.", "HSE06 puts the conduction bottom at Γ, so the electrons' masses may differ from these.", "The remaining notes are on the crystal's structure and ground state.", "The magnetic order is undecided, since the lowest states are too close to rank with confidence.", "The gap depends on the order: in r²SCAN+U and on the same k-points, another state, with opposed spins and no net moment, has a gap that is 0.07 eV wider."], "on_the_method": {"known_error": "We have no test on magnets or on bands as narrow as its holes', whose masses depend strongly on the functional and the U, and whose real carriers often hop as small polarons."}}, "run_times": {"this_property": ["r²SCAN+U single point with band energies, 5 runs (12 atoms, 192 k-points, spin-polarised): from 22 s (bands at 77 k-points) to 47 s (bands at 320 k-points) on 16 vCPUs (AMD EPYC), summing to 3.0 min.", "BoltzTraP2, band interpolation and Boltzmann transport (12 atoms, 11 bands, 435 irreducible k-points): 10 s on 4 vCPUs (Intel Xeon).", "Together these used 49 vCPU-minutes."]}}